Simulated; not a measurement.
{"formula": "La3IrS2", "space_group": "I4/mmm", "property": "band gap", "method": {"name": "HSE06, without phonons or spin–orbit coupling", "program": "dft", "known_error": "In our tests HSE06 closed several narrow gaps, of up to 0.3 eV, and an optical one of 0.75 eV. A zero can also be false where the real crystal has a lower symmetry."}, "notes": ["The calculation keeps the crystal's symmetry, so it could miss a gap that needs orbitals or charges to order, or atoms to pair."], "structure": {"cell": {"a": 4.216, "c": 17.501}, "sites": [["La", "2a", 0, 0, 0], ["La", "4e", 0, 0, 0.3412], ["Ir", "2b", 0, 0, 0.5], ["S", "4e", 0, 0, 0.1709]], "relaxed_in": "r²SCAN+rVV10", "starting_structure": "a calculated one from the Alexandria database"}, "values": {"band_gap_eV": 0.0, "band_gap_with_spin_orbit_eV": null}, "ground_state": {"method": "r²SCAN+rVV10", "program": "dft", "energy_above_hull_meV_per_atom": 30, "band_gap_eV": 0.0, "band_gap_with_spin_orbit_eV": 0.0, "magnetic_order": "none"}, "notes_on_the_results": {"notes": ["HSE06 with spin–orbit coupling wasn't run, since so plain a metal would have no gap with it either."]}, "run_times": {"this_property": ["HSE06 single point with band energies (6 atoms, 147 k-points, bands at 11 k-points): 18 s on 16 vCPUs (AMD EPYC).", "HSE06 single point (6 atoms, 147 k-points): 16 s on 16 vCPUs (AMD EPYC).", "Together these used 9.1 vCPU-minutes."]}}